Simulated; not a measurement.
{"formula": "Ba3Sr3As4P2", "space_group": "P-62m", "property": "refractive index and optical absorption", "method": {"name": "r²SCAN+rVV10 by independent particles, moved to HSE06's gap, without excitons, local fields, phonons or spin–orbit coupling", "program": "dft", "known_error": "In our tests on 54 crystals with direct gaps over 1.2 eV, it missed the refractive index measured below the gap by 3% on average, while Abbe numbers were about a quarter too high, and absorption near the edge was often only half the measured."}, "notes": ["Local fields, which are strong in a molecule or a molecular ion, would lower the index most along its bonds, and can halve the birefringence."], "caution": "Some of these results are doubtful; see the notes after them.", "structure": {"cell": {"a": 8.448, "c": 6.269}, "sites": [["Ba", "3f", 0.3005, 0, 0], ["Sr", "3g", 0.6506, 0, 0.5], ["As", "4h", "1/3", "2/3", 0.2084], ["P", "2e", 0, 0, 0.3221]], "relaxed_in": "r²SCAN+rVV10", "starting_structure": "a calculated one from the Open Quantum Materials Database"}, "values": {"refractive_index_at_long_wavelengths": 2.75, "electronic_permittivity": 7.57, "refractive_index_at_589_nm": 3.41, "refractive_index_at_589_nm_by_polarisation": {"across c": 2.88, "along c": 4.29}, "birefringence_at_long_wavelengths": 0.61, "birefringence_at_589_nm": 1.411, "abbe_number": null, "onset_of_direct_absorption_at_1_per_μm_eV": 1.68, "onset_above_band_gap_eV": 0.97, "onset_of_direct_absorption_at_10_per_μm_eV": 2.13, "direct_absorption_at_589_nm_per_μm": 8.6, "efficiency_of_an_ideal_solar_cell_0.5_μm_thick_by_direct_absorption_percent": 10.1}, "ground_state": {"method": "r²SCAN+rVV10", "program": "dft", "energy_above_hull_meV_per_atom": 39, "magnetic_order": "none"}, "notes_on_the_results": {"notes": ["Every transition is moved up by 0.44 eV, which makes the least direct gap 1.17 eV, as in HSE06. The band gap in HSE06 is 0.71 eV, and without phonons nothing is absorbed between the two.", "The transition across r²SCAN+rVV10's least direct gap, at A, is forbidden or nearly so: its Kane energy 2|p|²/m is under 0.01 eV. The first transition at that point whose mean Kane energy is 1 eV or more lies 1.32 eV higher.", "Direct absorption that is under 1 per μm, but can still matter in a thick piece, begins at the least direct gap of 1.17 eV.", "Some polarisation reaches 1 per μm at 1.66 eV, and at 1.80 eV all of them do, a spread of 0.14 eV. By axis, it is first reached at 1.80 eV across c and 1.66 eV along c.", "Up to 8 eV, the mean ε₂, smoothed by 0.1 eV, has peaks of 8.7 at 3.0 eV and 11 at 4.9 eV.", "Light of 589 nm lies above the direct gap, so the index there is the real part of a complex one, which we haven't tested and which can change fast with the wavelength. The mean index rises by 0.1290 from 656 to 486 nm, for an Abbe number of 18.8, which doesn't count, since the crystal absorbs at or near those wavelengths.", "Sunlight (AM1.5G) offers 60.0 mA/cm² above the band gap of 0.71 eV, of which a film 500 nm thick on a mirror, with no reflection at its front, absorbs 26.4 by direct transitions. With only the radiative loss of a perfect absorber with that gap, a film's efficiency would be 10.1%. With so indirect a gap a real film also absorbs with a phonon's help, as silicon does, and could be far more efficient.", "The onsets share the error of HSE06's gap. In our tests on 27 semiconductors to which it gave under 1 eV, HSE06 missed the measured gap by 0.2 eV on average.", "The remaining notes are on the crystal's structure and ground state.", "In r²SCAN+rVV10, a gap as narrow as this crystal's is often half the real one, or less."]}, "run_times": {"this_property": ["HSE06 single point with band energies (12 atoms, 80 k-points, bands at 4 k-points): 60 s on 16 vCPUs (AMD EPYC).", "r²SCAN+rVV10 single point with independent-particle optics (12 atoms, 150 k-points, 163 bands, k·p interpolation between the k-points): 1.9 min on 4 vCPUs (AMD EPYC).", "r²SCAN+rVV10 single point with independent-particle optics (12 atoms, 150 k-points, 1 k-point for the optics, 50 empty bands): 56 s on 4 vCPUs (AMD EPYC).", "Together these used 27 vCPU-minutes."]}}